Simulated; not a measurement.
{"formula": "Sc2Zr3In3", "space_group": "Pmmm", "property": "magnetic moments under pressure", "method": {"name": "r²SCAN, from cells of slightly less and more volume with the shape and atoms relaxed, at 0 K", "program": "dft", "known_error": "In our tests of r²SCAN on three strongly magnetic metals, the net moment's fall with pressure was within 12% of the measured one in two of them, but three times too small in YFe₂, and in 29 crystals whose d ln m/d ln V was 1 or more, another meta-GGA found no magnetic order in half, and typically differed by a factor of two in the rest."}, "caution": "The crystal's structure or ground state is in some doubt; see the notes after the results.", "structure": {"cell": {"a": 4.514, "b": 4.559, "c": 8.701}, "sites": [["Sc", "2q", 0, 0, 0.2526], ["Zr", "1e", 0, 0.5, 0], ["Zr", "2t", 0.5, 0.5, 0.2551], ["In", "1b", 0.5, 0, 0], ["In", "1d", 0.5, 0, 0.5], ["In", "1g", 0, 0.5, 0.5]], "relaxed_in": "r²SCAN", "starting_structure": "a calculated one from the Alexandria database"}, "values": {"log_moment_slope_with_log_volume": 4.31, "hydrostatic_bulk_modulus_GPa": 83.0}, "ground_state": {"method": "r²SCAN", "program": "dft", "energy_above_hull_meV_per_atom": 55, "magnetic_order": "antiferromagnetic"}, "notes_on_the_results": {"notes": ["With 2% less and more volume (steps of 0.02 in ln V), and the shape and atoms relaxed, in the same magnetic order, the pressure changes by +1.71 and −1.61 GPa, which is a bulk modulus of 83.0 GPa. Each 1% of volume changes a by 0.23%, b by 0.27% and c by 0.50%.", "The integral of the spin density's size, which is 0.26 μB per atom, changes by −9.12% when squeezed and by +8.12% when stretched, so d ln m/d ln V is 4.31.", "The remaining notes are on the crystal's structure and ground state.", "DFT often gives a metal weak moments that the real one lacks, so this one's may not be real."]}, "run_times": {"this_property": ["r²SCAN relaxation in a fixed cell, 8 runs (16 atoms, 270 k-points, spin-polarised): from 72 s (1 step) to 3.7 min (3 steps) on 16 vCPUs (Intel Xeon), summing to 18 min."]}}